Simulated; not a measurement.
{"property": "hyperfine couplings of a paramagnetic defect, as ESR and ENDOR would see them", "host": "zinc-blende GaAs", "formula": "GaAs", "defect": "Mg on a site of Ga next to a vacancy of As", "symbol": "Mg_Ga–v_As", "charge": -1, "spin_S": "1/2", "method": "HSE06 in the plane-wave PAW program VASP 6.6.1 (a patched build), in a supercell at a fixed spin. The starting structure and the spin came from an earlier search over sites, shapes and spins, in r²SCAN and HSE06 in our DFT code.", "no_result": "Its calculation didn't finish. So it has no couplings here, which says nothing of the real defect's.", "run_times": ["an HSE06 relaxation and hyperfine couplings in VASP, with no result as it passed its time limit: 60,004 s on 32 vCPUs (AMD EPYC)."]}